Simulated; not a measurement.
{"formula": "RbMoBr6", "space_group": "C2/c", "property": "band gap", "method": {"name": "HSE06, without phonons or spin–orbit coupling", "program": "dft", "known_error": "In our one test on a magnet of a 4d or 5d metal HSE06's gap was about 2 eV wider than the measured one, and in 44 magnetic insulators of 3d metals it missed by 0.7 eV on average."}, "notes": ["The least direct gap is taken within one spin.", "HSE06's band edges were sought on its k-mesh, at points where the ground state's bands lie at or near their edges, and where its own levels pointed to a narrower gap. So a place that symmetry doesn't fix is usually taken from those bands, and is only rough.", "An atomic sphere holds only a third to three quarters of a 4d or 5d ion's spin.", "Coordinates of k are in the reciprocal axes of the conventional cell.", "The remaining notes are on the crystal's structure and ground state.", "r²SCAN+U+rVV10 can choose the wrong magnetic order, or give one to a crystal that really has none."], "caution": "The crystal's structure or ground state is in some doubt; see the notes after the results.", "values": {"band_gap_eV": 1.06, "gap_type": "indirect, but nearly direct", "valence_top_at": "near k = (0.5, 0, 0)", "conduction_bottom_at": "Γ", "least_direct_gap_eV": 1.09, "least_direct_gap_at": "Γ", "sizes_of_the_largest_moments_within_atomic_spheres_μB": {"Mo": 0.81}}, "structure": {"cell": {"a": 10.276, "b": 8.555, "c": 11.997, "beta": 98.05}, "sites": [["Rb", "4e", 0, 0.0083, 0.25], ["Mo", "4c", 0.25, 0.25, 0], ["Br", "8f", 0.0273, 0.332, 0.9134], ["Br", "8f", 0.1752, 0.0297, 0.5166], ["Br", "8f", 0.1919, 0.3171, 0.1933]], "relaxed_in": "r²SCAN+U+rVV10 (U = 2.7 eV on Mo)", "starting_structure": "a calculated one from the Alexandria database"}, "ground_state": {"method": "r²SCAN+U+rVV10", "program": "dft", "energy_above_hull_meV_per_atom": 112, "band_gap_eV": 0.24, "magnetic_order": "ferromagnetic", "kind_of_order_is_decided_in_this_method": false}, "notes_on_the_results": {"notes": ["Both edges belong to the majority spin.", "The remaining notes are on the crystal's structure and ground state.", "The magnetic order is undecided, since the lowest states are too close to rank with confidence.", "The gap in r²SCAN+U+rVV10 may be too narrow, but a U on Mo or W can also open a gap in a crystal that is really a metal."]}, "run_times": {"this_property": ["HSE06 single point with band energies, 2 runs (16 atoms, 16 k-points, spin-polarised): 64 s (bands at 6 k-points) and 76 s (bands at 5 k-points) on 16 vCPUs (Intel Xeon)."]}}